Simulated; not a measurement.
{"formula": "BaSr3Zn", "space_group": "Pm-3m", "property": "magnetic moments under pressure", "method": {"name": "r²SCAN, from cells of slightly less and more volume with the shape and atoms relaxed, at 0 K", "program": "dft", "known_error": "In our tests of r²SCAN on three strongly magnetic metals, the net moment's fall with pressure was within 12% of the measured one in two of them, but three times too small in YFe₂, and in 29 crystals whose d ln m/d ln V was 1 or more, another meta-GGA found no magnetic order in half, and typically differed by a factor of two in the rest."}, "notes": ["The remaining notes are on the crystal's structure and ground state.", "r²SCAN can give a metal moments that are too large, or that the real one lacks, and can choose the wrong order."], "values": {"log_moment_slope_with_log_volume": -0.02, "hydrostatic_bulk_modulus_GPa": 14.7}, "structure": {"cell": {"a": 6.364}, "sites": [["Ba", "1a", 0, 0, 0], ["Sr", "3c", 0, 0.5, 0.5], ["Zn", "1b", 0.5, 0.5, 0.5]], "relaxed_in": "r²SCAN", "starting_structure": "a calculated one from the Alexandria database"}, "ground_state": {"method": "r²SCAN", "program": "dft", "energy_above_hull_meV_per_atom": 45, "magnetic_order": "ferrimagnetic"}, "notes_on_the_results": {"notes": ["With 2% less and more volume (steps of 0.02 in ln V), and the shape and atoms relaxed, in the same magnetic order, the pressure changes by +0.30 and −0.28 GPa, which is a bulk modulus of 14.7 GPa.", "The integral of the spin density's size, which is 0.39 μB per atom, changes by 0.00% when squeezed and by −0.08% when stretched, so d ln m/d ln V is −0.02."]}, "run_times": {"this_property": ["r²SCAN relaxation in a fixed cell, 3 runs (5 atoms, 500 k-points, spin-polarised, 1 step): 6 to 7 s each on 16 vCPUs (AMD EPYC), summing to 20 s."]}}